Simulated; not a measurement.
{"formula": "LaRhZn", "space_group": "Pnma", "property": "relaxed structure and formation energy", "method": {"name": "r²SCAN", "program": "dft", "known_error": "On alloys and other crystals with few anions or none in our tests, it missed measured formation enthalpies by 0.05 eV per atom and volumes by 1.5% on average. Its competing phases and elements may have used one too. Put on one zero, their energies agreed within 0.13 meV per atom in nine of ten, but about one magnetic run in fifty ended in another state."}, "notes": ["A learned potential took the relaxation's first steps, and DFT finished it. No distortion of lower symmetry was looked for, except any that an order of spins or orbitals brings, so the crystal may be unstable against one.", "The hull is built from a list of measured and predicted phases of these elements, in the same method. Most of those were relaxed by a learned potential and then loosely by DFT, which in a few left the potential's cell as it was.", "In our tests the cohesive energies of 22 transition metals missed by 0.4 eV per atom on average, and a compound carries its elements' errors in proportion.", "The states at the Fermi level are averaged over about 0.1 eV.", "A label such as La1 counts that element's sites, in the structure's order.", "The formation energy is relative to double hcp La, fcc Rh and hcp Zn.", "The relaxed crystal is itself among the listed phases, one from the Materials Project."], "values": {"formation_energy_eV_per_atom": -0.704, "energy_above_hull_meV_per_atom": 0, "cohesive_energy_eV_per_atom": 4.32, "band_gap_eV": 0.0, "states_at_fermi_level_per_eV_per_atom": 0.52, "unenhanced_sommerfeld_coefficient_mJ_per_K2_per_mol_of_atoms": 1.23, "density_g_per_cm3": 8.25, "volume_Å3_per_atom": 20.6, "magnetic_order": "none", "dimensions_of_bonding": 3, "is_polar": false, "nearest_neighbours_Å": {"Rh–Zn": 2.61, "La–Rh": 2.85}, "neighbours": {"La1": "5 Rh (1 at 2.85, 2 at 3.00 and 2 at 3.05 Å), 6 Zn (2 at 3.27, 2 at 3.32 and 2 at 3.35 Å) and 4 La (1 at 3.79, 1 at 3.82 and 2 at 3.88 Å)", "La2": "5 Rh (2 at 2.92, 2 at 2.97 and 1 at 3.26 Å), 6 Zn at 3.10 to 3.43 Å and 4 La (1 at 3.79 and 3 at 3.82 Å)", "Rh1": "5 Zn (2 at 2.61, 2 at 2.68 and 1 at 2.73 Å) and 4 La (1 at 2.85, 2 at 2.97 and 1 at 3.26 Å)", "Rh2": "3 Zn (1 at 2.78, 1 at 2.88 and 1 at 2.93 Å) and 6 La (2 at 2.92, 2 at 3.00 and 2 at 3.05 Å)", "Zn1": "4 Rh (2 at 2.61, 1 at 2.88 and 1 at 2.93 Å), 1 Zn at 3.14 Å and 7 La (2 at 3.27, 4 at 3.35 and 1 at 3.43 Å)", "Zn2": "4 Rh (2 at 2.68, 1 at 2.73 and 1 at 2.78 Å), 3 Zn (2 at 2.79 and 1 at 3.14 Å) and 5 La (1 at 3.10, 2 at 3.16 and 2 at 3.32 Å)"}, "lowest_mixture_of_other_formulas": [{"formula": "LaRhZn2", "space_group": "Pnma", "share_of_atoms": 0.667, "formation_energy_eV_per_atom": -0.626, "structure_is_from": "our own calculations"}, {"formula": "LaRh", "space_group": "P6_3/mmc", "share_of_atoms": 0.333, "formation_energy_eV_per_atom": -0.812, "structure_is_from": "Alexandria"}], "energy_above_that_mixture_meV_per_atom": -16}, "structure": {"cell": {"a": 7.465, "b": 4.022, "c": 16.467}, "sites": [["La", "4c", 0.0482, 0.25, 0.2176], ["La", "4c", 0.1739, 0.25, 0.4408], ["Rh", "4c", 0.2371, 0.25, 0.0672], ["Rh", "4c", 0.2492, 0.25, 0.8168], ["Zn", "4c", 0.1273, 0.25, 0.6479], ["Zn", "4c", 0.4987, 0.25, 0.5585]], "relaxed_in": "r²SCAN", "before_relaxation": {"source": "a calculated one from the Materials Project", "space_group": "Pnma", "cell": {"a": 7.484, "b": 4.018, "c": 16.453}, "sites": [["La", "4c", 0.0483, 0.25, 0.2174], ["La", "4c", 0.174, 0.25, 0.4408], ["Rh", "4c", 0.238, 0.25, 0.067], ["Rh", "4c", 0.2481, 0.25, 0.8162], ["Zn", "4c", 0.1274, 0.25, 0.6485], ["Zn", "4c", 0.499, 0.25, 0.558]]}}, "notes_on_the_results": {"notes": ["Another structure of this formula, in space group Pnma too but with its atoms arranged differently, lies 7 meV per atom above the crystal.", "No lower state came from starting with parallel or opposed spins."]}, "run_times": {"relaxation_and_ground_state": ["r²SCAN single point (24 atoms, 24 k-points, spin-polarised): 49 s on 4 vCPUs (AMD EPYC).", "r²SCAN single point, 13 runs: from 13 s (24 atoms, 80 k-points, light settings) to 49 s (24 atoms, 80 k-points, spin-polarised, light settings) on 16 vCPUs (AMD EPYC), summing to 6.4 min.", "r²SCAN relaxation (24 atoms, 80 k-points, 5 steps): 26 s on 16 vCPUs (AMD EPYC).", "r²SCAN single point with band energies (24 atoms, 100 k-points, bands at 112 k-points): 52 s on 16 vCPUs (AMD EPYC).", "Together these used 2.1 vCPU-hours."]}}